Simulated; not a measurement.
{"formula": "NiCr2Ti3(PO4)6", "space_group": "P1", "property": "refractive index and optical absorption", "method": {"name": "r²SCAN+U by independent particles, moved to HSE06's gap, without excitons, local fields, phonons or spin–orbit coupling", "program": "dft", "known_error": "We have no test on magnets, and in our tests on 54 other crystals with direct gaps over 1.2 eV, it missed the refractive index measured below the gap by 3% on average."}, "notes": ["The onsets share the error of HSE06's gap. In our tests on 44 magnetic insulators of 3d metals, HSE06 missed the measured gap, mostly an edge of absorption, by 0.7 eV on average, and was usually too wide.", "The remaining notes are on the crystal's structure and ground state.", "In our tests on oxides, the gap in r²SCAN with a U missed measured ones by 0.5 eV on average, and was about as often too wide as too narrow.", "r²SCAN+U can choose the wrong magnetic order, or give one to a crystal that really has none.", "With a U, an order of the d orbitals can distort a crystal far more than it really does."], "caution": "Some of these results are doubtful; see the notes after them.", "values": {"refractive_index_at_long_wavelengths": 1.85, "electronic_permittivity": 3.41, "refractive_index_at_589_nm": 1.82, "refractive_index_at_589_nm_by_polarisation": {"at 49° from b": 1.65, "at 20° from c": 1.89, "nearly perpendicular to the bc plane": 1.93}, "birefringence_at_long_wavelengths": 0.071, "birefringence_at_589_nm": 0.273, "abbe_number": null, "onset_of_direct_absorption_at_1_per_μm_eV": 1.93, "onset_above_band_gap_eV": 0.04, "onset_of_direct_absorption_at_10_per_μm_eV": 4.54, "direct_absorption_at_589_nm_per_μm": 4.4, "efficiency_of_an_ideal_solar_cell_0.5_μm_thick_by_direct_absorption_percent": 20.0}, "structure": {"cell": {"a": 8.435, "b": 8.438, "c": 8.571, "alpha": 118.34, "beta": 91.58, "gamma": 119.26}, "sites": [["Ni", "1a", 0, 0, 0], ["Cr", "1a", 0.1424, 0.7234, 0.8641], ["Cr", "1a", 0.6401, 0.7192, 0.358], ["Ti", "1a", 0.2821, 0.4268, 0.7126], ["Ti", "1a", 0.4952, 0.0076, 0.5041], ["Ti", "1a", 0.7852, 0.4214, 0.2092], ["P", "1a", 0.0945, 0.9212, 0.6046], ["P", "1a", 0.1869, 0.5045, 0.106], ["P", "1a", 0.3948, 0.2308, 0.3215], ["P", "1a", 0.5922, 0.9218, 0.8207], ["P", "1a", 0.6907, 0.5049, 0.8946], ["P", "1a", 0.8894, 0.1967, 0.3911], ["O", "1a", 0.0228, 0.5207, 0.1715], ["O", "1a", 0.0551, 0.3798, 0.5827], ["O", "1a", 0.0982, 0.8878, 0.7633], ["O", "1a", 0.1377, 0.1469, 0.671], ["O", "1a", 0.162, 0.2964, 0.0509], ["O", "1a", 0.1895, 0.538, 0.9418], ["O", "1a", 0.2343, 0.0458, 0.1361], ["O", "1a", 0.249, 0.9049, 0.522], ["O", "1a", 0.3386, 0.3504, 0.4852], ["O", "1a", 0.3842, 0.6982, 0.2697], ["O", "1a", 0.3937, 0.7466, 0.811], ["O", "1a", 0.4779, 0.1323, 0.3789], ["O", "1a", 0.5246, 0.5244, 0.8538], ["O", "1a", 0.5526, 0.8917, 0.6287], ["O", "1a", 0.5565, 0.4111, 0.3019], ["O", "1a", 0.634, 0.2762, 0.7395], ["O", "1a", 0.6369, 0.1441, 0.9835], ["O", "1a", 0.7081, 0.5321, 0.0859], ["O", "1a", 0.7288, 0.0342, 0.4295], ["O", "1a", 0.7492, 0.8934, 0.8451], ["O", "1a", 0.8251, 0.32, 0.3494], ["O", "1a", 0.8831, 0.6713, 0.9005], ["O", "1a", 0.897, 0.7467, 0.4428], ["O", "1a", 0.9368, 0.0675, 0.236]], "relaxed_in": "r²SCAN+U (U = 2.4 eV on Ni, 1 eV on Cr and 1.4 eV on Ti)", "starting_structure": "a calculated one from the Materials Project"}, "ground_state": {"method": "r²SCAN+U", "program": "dft", "energy_above_hull_meV_per_atom": 51, "magnetic_order": "ferromagnetic", "kind_of_order_is_decided_in_this_method": false}, "notes_on_the_results": {"notes": ["Every transition is moved up by 1.22 eV, which makes the least direct gap 1.89 eV, as in HSE06. That is also its band gap, to within 0.02 eV.", "The transition across r²SCAN+U's least direct gap, at Γ, is forbidden or nearly so: its Kane energy 2|p|²/m is under 0.01 eV. No transition at that point up to 3.0 eV higher has a mean Kane energy of 1 eV.", "Some polarisation reaches 1 per μm at 1.89 eV, and at 2.06 eV all of them do, a spread of 0.17 eV. The first polarisation lies at 52° from c and the last at 55° from a, 84° apart.", "Up to 9 eV, the mean ε₂, smoothed by 0.1 eV, has peaks of 0.64 at 2.1 eV, 2.6 at 5.6 eV and 1.8 at 7.0 eV.", "Light of 589 nm lies above the direct gap, so the index there is the real part of a complex one, which we haven't tested and which can change fast with the wavelength. The mean index doesn't rise from 656 nm to 486, where it is 2.00 and 1.87, so it has no Abbe number.", "Sunlight (AM1.5G) offers 17.4 mA/cm² above the band gap of 1.88 eV, of which a film 500 nm thick on a mirror, with no reflection at its front, absorbs 13.8. With only the radiative loss of a perfect absorber with that gap, a film's efficiency would be 20.0%. That is as uncertain as the absorption near the edge.", "The shift exceeds the gap that it corrects, so the strength of the absorption near the edge is uncertain. Where that absorption is strong, the index is uncertain too, even at long wavelengths. In a magnet one shift for all transitions is crude, and those within an ion's own shell, which colour many such crystals, are missing.", "The remaining notes are on the crystal's structure and ground state.", "The crystal's relaxation began in space group R3 with 36 atoms in the primitive cell, and didn't keep that symmetry.", "The lowest calculated mixture of competing phases rests on the fitted energy of Ni, with which that metal's compounds are usually off by 0.1 eV for each of its atoms, and seldom by over 0.3. Alloys and other metal-rich compounds of Ni are left out in r²SCAN+U, and one of them might lower the mixture.", "The magnetic order is undecided, since the lowest states are too close to rank with confidence."]}, "run_times": {"this_property": ["HSE06 single point with band energies (36 atoms, 3×3×3 k-mesh, bands at 7 k-points, spin-polarised): 2.0 min on 32 vCPUs (AMD EPYC).", "r²SCAN+U single point with independent-particle optics (36 atoms, 120 k-points, 60-point k-mesh for the optics, 262 bands, k·p interpolation between the k-points, spin-polarised): 5.1 min on 16 vCPUs (AMD EPYC).", "r²SCAN+U single point with independent-particle optics (36 atoms, 120 k-points, 1 k-point for the optics, 75 empty bands, spin-polarised): 6.0 min on 16 vCPUs (AMD EPYC).", "Together these used 4.0 vCPU-hours."]}}